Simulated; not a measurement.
{"formula": "AgZn2BO4", "space_group": "I-42m", "property": "elastic stiffness", "method": {"name": "r²SCAN, from the stresses under strains of about 1% with the atoms relaxed, at 0 K", "program": "dft", "known_error": "In our tests of r²SCAN on semiconductors and insulators without moments, the bulk modulus was typically 6% from the measured one (167 crystals), and the shear modulus 4%, mostly too high (57)."}, "notes": ["The constants are the independent ones, in Voigt's notation, with x along a and y in the plane of a and b.", "The first three moduli are a polycrystal's, as Hill's means of Reuss's and Voigt's bounds, and they give the sound speeds and the Debye temperature. The hydrostatic bulk modulus is a single crystal's, in the limit of zero pressure. The minimum conductivity is Cahill's estimate of what vibrations alone would carry in the same solid fully disordered, at high temperature, and isn't the crystal's.", "An elastically stable crystal can still have unstable vibrations.", "The remaining notes are on the crystal's structure and ground state.", "r²SCAN puts Cu's and Ag's filled d levels too high, so such a compound's gap is typically 0.8 to 1.5 eV too narrow, and can close."], "structure": {"cell": {"a": 4.756, "c": 7.341}, "sites": [["Ag", "2a", 0, 0, 0], ["Zn", "4d", 0, 0.5, 0.25], ["B", "2b", 0, 0, 0.5], ["O", "8i", 0.1784, 0.1784, 0.3807]], "relaxed_in": "r²SCAN", "starting_structure": "a calculated one from the Alexandria database"}, "values": {"bulk_modulus_GPa": 165, "shear_modulus_GPa": 48.8, "young_modulus_GPa": 133, "poisson_ratio": 0.37, "elastically_stable": true, "elastic_constants_GPa": {"C11": 247, "C12": 159, "C13": 141, "C33": 165, "C44": 59.4, "C66": 67.5}, "density_g_per_cm3": 6.27, "hydrostatic_bulk_modulus_GPa": 158, "bulk_modulus_bounds_GPa": [158, 171], "shear_modulus_bounds_GPa": [45.9, 51.8], "universal_anisotropy_index": 0.73, "bulk_over_shear_modulus": 3.37, "young_moduli_along_x_y_z_GPa": [115, 115, 66.7], "linear_compressibilities_along_x_y_z_per_TPa": [0.87, 0.87, 4.58], "longitudinal_sound_speed_km_per_s": 6.05, "transverse_sound_speed_km_per_s": 2.79, "mean_sound_speed_km_per_s": 3.14, "debye_temperature_K": 429, "minimum_lattice_thermal_conductivity_W_per_m_K": 1.4}, "ground_state": {"method": "r²SCAN", "program": "dft", "energy_above_hull_meV_per_atom": 45, "magnetic_order": "none"}, "run_times": {"this_property": ["r²SCAN relaxation in a fixed cell for the elastic constants, 4 runs (8 atoms, 600 k-points): from 12 s (1 step) to 74 s (5 steps) on 4 vCPUs (Intel Xeon), summing to 3.1 min.", "r²SCAN relaxation in a fixed cell for the elastic constants (8 atoms, 600 k-points, 5 steps): 4 s on one H100 GPU.", "Together these used 12 vCPU-minutes and 4 s of an H100."]}}